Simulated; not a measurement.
{"material": "YRh₅ on Ge(111)", "family": "metallic compounds on silicon and germanium", "design": {"semiconductor": "Ge", "face": "(111)", "contact": "YRh5"}, "name": "YRh₅ on Ge(111)", "semiconductor": "Ge", "semiconductor_face": "(111)", "contact": "YRh5", "contact_structure": "relaxed from COD 1523668", "contact_space_group": "P6/mmm", "spin": "none, so any magnetic order is left out", "terminating_element": null, "segregated_element": null, "method": "Periodic cells of alternating semiconductor and contact, each with two interfaces and its own orientation of the contact, which takes the strain. The learned potential PET-MAD chose each cell's endings and arrangement. Our DFT code then relaxed all but the semiconductor's middle in r²SCAN (PAW, 480 eV). A barrier joins r²SCAN's Fermi level to the bulk's HSE06 band edges through the electrostatic potential in that middle, with spin–orbit coupling in the valence edge. It and the interface energy are means of the cell's two interfaces. The interface energy is against the bulk semiconductor and a bulk supercell of the strained contact that is free to distort, at the chemical potentials given, which are in the middle of any range that is left free, and against the pure element for any added atoms. That supercell has the area in which the cell was searched, and is at least 8 Å thick. The interface energy with no reservoir has each cell at the potentials that favour it least, of those that the two crystals allow. A relaxation has settled once its forces are under 0.12 eV/Å and the next step promises under 0.03 eV, or once they are under 0.35 eV/Å and two steps have gained under 0.03 eV.", "check_against_measurements": {"summary": "This method failed its comparison with measurements on such contacts. Against published barriers of 12 compound contacts on Si and Ge, half of them sputtered nitrides and most with one reading, it was 0.30 eV off (root mean square). The difference between two contacts was 0.36 eV off, which is worse than the 0.26 eV of predicting none, and had the right sign in only 7 of 18 pairs that differ by 0.2 eV or more. Three of the nitrides, including the worst miss, had an amorphous layer at the interface, which the calculation lacks, but it fails without them too. SiGe and interface energies are unchecked. So these values are this method's, and aren't known to be a real contact's.", "properties": {}}, "known_limit": "In the comparison with measurements, six of the seven contacts on Ge whose electron barriers were calculated under 0.35 eV measure 0.49 to 0.60 eV. So a low calculated electron barrier on Ge, or a high one for holes, is probably not a real contact's.", "notes": ["every interface is clean and at 0 K; the search lets the outer 3 to 4 Å of each crystal mix, which for a reactive metal can take up most or all of the contact, as that may be only 11 Å thick", "the search is short and can miss the lowest arrangement, and the barriers have no image lowering or band bending", "the k-mesh is shifted to leave out the zone's centre, so states at a band's very edge aren't sampled; a negative barrier means that the Fermi level lies in the band, and its size is rough", "VASP supplied the band edges' small steps from the k-mesh to the true extrema, and the spin–orbit shift"], "caution": "Some of these results are doubtful; see the notes after them.", "electron_barrier_eV": 0.63, "hole_barrier_eV": 0.03, "hse06_band_gap_eV": 0.65, "interface_energy_J_per_m2": -1.38, "interface_energy_with_no_reservoir_J_per_m2": -1.04, "values_are": "means over the cells", "cells_without_a_result": 0, "barrier_standard_error_eV": 0.14, "barrier_standard_error_is": "from the 0.14 eV by which such a contact's cells usually scatter", "chemical_potentials_against_the_elements_eV": {"Ge": 0.0, "Y": -0.98, "Rh": -0.2}, "cells": [{"contact_face": "(0001)", "contact_strains_percent": [2.4, 2.4], "area_angstrom2": 97.6, "formula": "Ge111Rh69Y18", "electron_barrier_eV": 0.63, "hole_barrier_eV": 0.03, "interface_energy_J_per_m2": -1.38, "rough_electron_barriers_at_the_semiconductors_upper_and_lower_faces_from_the_field_in_its_middle_eV": [0.5, 0.75], "k_mesh": [4, 4, 1], "largest_force_eV_per_angstrom": 0.072, "relaxation_settled": true, "thickest_mixed_layer_angstrom": 2.9, "contact_atoms": 87, "contact_atoms_over_3.6_angstrom_from_the_semiconductors": 41, "structure_from_the_learned_potential": {"lattice_angstrom": [[-2.007, 10.427, 0.0], [-8.027, -6.951, 0.0], [3.439, 6.061, 39.676]], "species": ["Rh", "Rh", "Rh", "Rh", "Rh", "Rh", "Rh", "Rh", "Rh", "Rh", "Rh", "Rh", "Y", "Y", "Y", "Y", "Ge", "Ge", "Ge", "Ge", "Rh", "Rh", "Rh", "Rh", "Rh", "Rh", "Ge", "Ge", "Rh", "Ge", "Ge", "Rh", "Ge", "Ge", "Ge", "Rh", "Ge", "Ge", "Ge", "Ge", "Ge", "Ge", "Ge", "Ge", "Ge", "Ge", "Ge", "Ge", "Ge", "Ge", "Ge", "Ge", "Ge", "Ge", "Ge", "Ge", "Ge", "Ge", "Ge", "Ge", "Ge", "Ge", "Ge", "Ge", "Ge", "Ge", "Ge", "Ge", "Ge", "Ge", "Ge", "Ge", "Ge", "Ge", "Ge", "Ge", "Ge", "Ge", "Ge", "Ge", "Ge", "Ge", "Ge", "Ge", "Ge", "Ge", "Ge", "Ge", "Ge", "Ge", "Ge", "Ge", "Ge", "Ge", "Ge", "Ge", "Ge", "Ge", "Ge", "Ge", "Ge", "Ge", "Ge", "Ge", "Ge", "Ge", "Ge", "Ge", "Ge", "Ge", "Ge", "Ge", "Ge", "Ge", "Ge", "Ge", "Ge", "Ge", "Ge", "Ge", "Ge", "Ge", "Ge", "Ge", "Y", "Ge", "Ge", "Ge", "Y", "Rh", "Rh", "Ge", "Ge", "Ge", "Rh", "Rh", "Ge", "Ge", "Rh", "Rh", "Rh", "Rh", "Ge", "Ge", "Ge", "Ge", "Y", "Y", "Y", "Y", "Rh", "Rh", "Rh", "Rh", "Rh", "Rh", "Rh", "Rh", "Rh", "Rh", "Rh", "Rh", "Y", "Y", "Y", "Y", "Rh", "Rh", "Rh", "Rh", "Rh", "Rh", "Rh", "Rh", "Rh", "Rh", "Rh", "Rh", "Rh", "Rh", "Rh", "Rh", "Rh", "Rh", "Rh", "Rh", "Y", "Y", "Y", "Y", "Rh", "Rh", "Rh", "Rh", "Rh", "Rh", "Rh", "Rh"], "cartesian_positions_angstrom": [[-8.979, 3.784, -15.877], [-8.417, 1.232, -15.606], [-7.95, -1.367, -15.506], [-1.944, 3.873, -15.743], [-5.002, 7.344, -15.677], [-2.994, 9.096, -15.472], [-4.434, 4.757, -15.555], [-5.966, 0.345, -15.637], [-3.921, 2.07, -15.347], [-3.51, -0.537, -15.465], [-6.964, 5.544, -15.294], [-7.569, -4.064, -15.309], [-2.409, 6.674, -14.226], [-5.55, -2.262, -14.073], [-6.348, 2.816, -14.084], [-1.588, 1.043, -13.979], [-3.28, 3.757, -13.65], [-8.605, 4.731, -13.631], [-5.151, 6.084, -13.515], [-8.585, -2.46, -13.446], [-9.235, 2.421, -13.474], [-4.63, 0.449, -13.107], [-7.68, 0.025, -13.079], [-2.698, -1.732, -13.119], [-7.667, -4.191, -12.192], [-6.946, 5.559, -12.062], [-2.737, 8.723, -11.702], [-4.222, 2.435, -11.69], [-2.159, 3.924, -11.452], [-6.079, -0.567, -11.394], [-7.862, 1.846, -11.466], [-3.697, 6.519, -11.341], [-3.216, -0.06, -11.189], [-9.229, -0.756, -11.152], [-3.783, -2.787, -11.178], [-9.467, 3.645, -10.964], [-6.209, 3.657, -10.875], [-1.305, 1.699, -10.847], [-6.2, -3.062, -10.731], [-2.008, 3.531, -8.84], [-8.12, -0.033, -8.816], [-3.943, 6.86, -8.836], [-3.939, -0.029, -8.704], [-10.0, 3.451, -8.63], [-6.012, 3.477, -8.466], [-6.022, -3.411, -8.353], [-6.047, 1.081, -7.87], [-1.973, 1.204, -7.811], [-3.891, -2.34, -7.798], [-2.027, 8.078, -7.795], [-3.974, 4.625, -7.788], [-8.097, -2.278, -7.764], [-8.042, 4.638, -7.747], [-8.027, -2.317, -5.325], [-2.007, 8.11, -5.325], [-6.02, 1.158, -5.325], [-8.027, 4.634, -5.325], [-2.007, 1.158, -5.325], [-4.013, 4.634, -5.325], [-4.013, -2.317, -5.325], [-6.02, -1.158, -4.506], [-8.027, 2.317, -4.506], [-4.013, 2.317, -4.506], [-6.02, 5.793, -4.506], [-8.027, -4.634, -4.506], [-2.007, 5.793, -4.506], [-2.007, -1.158, -4.506], [-6.02, -1.158, -2.048], [-8.027, 2.317, -2.048], [-4.013, 2.317, -2.048], [-6.02, 5.793, -2.048], [-8.027, -4.634, -2.048], [-2.007, 5.793, -2.048], [-2.007, -1.158, -2.048], [-4.013, 0.0, -1.229], [-6.02, 3.476, -1.229], [-2.007, 3.476, -1.229], [-4.013, 6.951, -1.229], [-6.02, -3.476, -1.229], [-8.027, 0.0, -1.229], [-2.007, 10.427, -1.229], [-4.013, 0.0, 1.229], [-6.02, 3.476, 1.229], [-2.007, 3.476, 1.229], [-4.013, 6.951, 1.229], [-6.02, -3.476, 1.229], [-8.027, 0.0, 1.229], [0.0, 0.0, 1.229], [-2.007, 1.158, 2.048], [-4.013, 4.634, 2.048], [-8.027, -2.317, 2.048], [-2.007, 8.11, 2.048], [-4.013, -2.317, 2.048], [-6.02, 1.158, 2.048], [-8.027, 4.634, 2.048], [-2.007, 1.158, 4.506], [-4.013, 4.634, 4.506], [-8.027, -2.317, 4.506], [-2.007, 8.11, 4.506], [-4.013, -2.317, 4.506], [-6.02, 1.158, 4.506], [-8.027, 4.634, 4.506], [-8.027, -4.634, 5.325], [-2.007, 5.793, 5.325], [-6.02, -1.158, 5.325], [-8.027, 2.317, 5.325], [-2.007, -1.158, 5.325], [-4.013, 2.317, 5.325], [-6.02, 5.793, 5.325], [-8.037, 2.267, 7.727], [-1.997, -1.187, 7.763], [-4.003, 2.358, 7.778], [-8.004, -4.7, 7.811], [-5.986, 5.868, 7.805], [-5.988, -1.206, 7.814], [-2.013, 5.709, 7.869], [-6.093, 3.535, 8.516], [-10.035, 3.387, 8.632], [-3.958, 0.049, 8.628], [-7.998, -0.046, 8.612], [-3.971, 6.992, 8.808], [-6.05, -3.538, 8.779], [-1.924, 3.338, 8.799], [-2.108, 9.216, 10.874], [-3.825, 4.31, 10.957], [-6.793, 3.785, 10.906], [-3.754, 1.261, 10.949], [-7.992, 0.965, 10.891], [-5.758, -1.12, 10.987], [-3.938, 7.566, 11.201], [-1.692, 2.645, 11.227], [-6.487, -4.029, 11.401], [-5.944, 6.204, 11.493], [-8.566, -2.226, 11.771], [-5.898, 1.792, 12.004], [-8.998, 4.094, 12.028], [-3.025, -0.887, 12.103], [-2.43, 6.484, 12.729], [-8.147, -0.068, 13.072], [-6.696, -2.448, 13.418], [-3.104, 1.25, 13.384], [-4.595, 5.884, 13.508], [-0.6, 1.603, 13.479], [-8.042, 2.381, 13.599], [-4.848, 3.29, 13.732], [-4.222, -2.308, 13.822], [-3.023, 9.041, 14.173], [-7.314, 5.382, 14.269], [-2.025, 3.964, 14.362], [-5.837, 0.282, 14.536], [-7.621, -4.039, 15.499], [-2.544, 6.493, 15.417], [-6.554, 2.933, 15.538], [-3.44, -0.586, 15.534], [-7.997, -1.404, 15.599], [-8.519, 1.158, 15.797], [-1.551, 1.188, 15.789], [-9.13, 3.726, 15.693], [-5.074, 7.216, 15.85], [-3.977, 2.1, 15.846], [-5.586, -2.369, 15.941], [-4.563, 4.684, 15.887], [-6.172, 0.25, 18.148], [-2.211, 3.627, 18.055], [-6.974, 5.648, 17.978], [-2.9, 9.068, 17.932], [-5.326, 3.105, 17.82], [-9.201, -0.496, 17.716], [-3.903, -1.764, 17.82], [-7.928, -5.316, 17.757], [-3.159, 0.65, 17.821], [-7.388, -2.7, 17.78], [-3.735, 6.196, 17.776], [-7.912, 2.781, 17.784], [-3.597, -0.549, 20.147], [-7.623, -4.037, 20.057], [-4.584, 4.656, 19.775], [-8.608, 1.178, 19.765], [-6.574, 2.892, 20.111], [-2.531, 6.375, 20.062], [-5.592, -2.36, 19.73], [-1.555, 1.13, 19.805], [-4.078, 2.027, 19.849], [-8.055, -1.396, 19.937], [-5.035, 7.254, 19.802], [-9.097, 3.793, 19.918], [-5.933, 0.441, 21.967], [-1.861, 3.997, 21.902], [-7.218, 5.347, 21.78], [-3.186, 8.889, 21.805], [-4.724, 3.247, 22.058], [-8.869, -0.099, 22.08], [-4.243, -2.312, 21.972], [-8.307, -5.619, 22.079], [-2.923, 1.256, 22.091], [-6.891, -2.388, 22.026], [-4.243, 5.981, 21.985], [-8.288, 2.453, 22.061]]}, "structure_relaxed_in_r2scan": {"lattice_angstrom": [[-2.007, 10.427, 0.0], [-8.027, -6.951, 0.0], [3.429, 6.015, 39.676]], "species": ["Rh", "Rh", "Rh", "Rh", "Rh", "Rh", "Rh", "Rh", "Rh", "Rh", "Rh", "Rh", "Y", "Y", "Y", "Y", "Ge", "Ge", "Ge", "Ge", "Rh", "Rh", "Rh", "Rh", "Rh", "Rh", "Ge", "Ge", "Rh", "Ge", "Ge", "Rh", "Ge", "Ge", "Ge", "Rh", "Ge", "Ge", "Ge", "Ge", "Ge", "Ge", "Ge", "Ge", "Ge", "Ge", "Ge", "Ge", "Ge", "Ge", "Ge", "Ge", "Ge", "Ge", "Ge", "Ge", "Ge", "Ge", "Ge", "Ge", "Ge", "Ge", "Ge", "Ge", "Ge", "Ge", "Ge", "Ge", "Ge", "Ge", "Ge", "Ge", "Ge", "Ge", "Ge", "Ge", "Ge", "Ge", "Ge", "Ge", "Ge", "Ge", "Ge", "Ge", "Ge", "Ge", "Ge", "Ge", "Ge", "Ge", "Ge", "Ge", "Ge", "Ge", "Ge", "Ge", "Ge", "Ge", "Ge", "Ge", "Ge", "Ge", "Ge", "Ge", "Ge", "Ge", "Ge", "Ge", "Ge", "Ge", "Ge", "Ge", "Ge", "Ge", "Ge", "Ge", "Ge", "Ge", "Ge", "Ge", "Ge", "Ge", "Ge", "Ge", "Y", "Ge", "Ge", "Ge", "Y", "Rh", "Rh", "Ge", "Ge", "Ge", "Rh", "Rh", "Ge", "Ge", "Rh", "Rh", "Rh", "Rh", "Ge", "Ge", "Ge", "Ge", "Y", "Y", "Y", "Y", "Rh", "Rh", "Rh", "Rh", "Rh", "Rh", "Rh", "Rh", "Rh", "Rh", "Rh", "Rh", "Y", "Y", "Y", "Y", "Rh", "Rh", "Rh", "Rh", "Rh", "Rh", "Rh", "Rh", "Rh", "Rh", "Rh", "Rh", "Rh", "Rh", "Rh", "Rh", "Rh", "Rh", "Rh", "Rh", "Y", "Y", "Y", "Y", "Rh", "Rh", "Rh", "Rh", "Rh", "Rh", "Rh", "Rh"], "cartesian_positions_angstrom": [[-8.976, 3.846, -15.874], [-8.418, 1.265, -15.651], [-7.949, -1.31, -15.538], [-1.929, 3.918, -15.745], [-4.99, 7.38, -15.695], [-2.978, 9.113, -15.513], [-4.442, 4.783, -15.502], [-5.945, 0.369, -15.611], [-3.916, 2.084, -15.393], [-3.477, -0.491, -15.535], [-6.955, 5.567, -15.306], [-7.534, -4.0, -15.272], [-2.405, 6.681, -14.203], [-5.513, -2.213, -14.105], [-6.344, 2.828, -14.079], [-1.551, 1.09, -13.945], [-3.271, 3.757, -13.675], [-8.552, 4.767, -13.594], [-5.171, 6.13, -13.52], [-8.512, -2.423, -13.457], [-9.281, 2.484, -13.517], [-4.597, 0.49, -13.172], [-7.688, 0.081, -13.099], [-2.678, -1.712, -13.17], [-7.622, -4.148, -12.174], [-6.921, 5.654, -11.99], [-2.747, 8.752, -11.725], [-4.154, 2.473, -11.688], [-2.122, 4.042, -11.567], [-6.054, -0.498, -11.461], [-7.921, 1.918, -11.485], [-3.671, 6.553, -11.37], [-3.236, 0.034, -11.196], [-9.183, -0.69, -11.136], [-3.722, -2.711, -11.167], [-9.567, 3.671, -10.984], [-6.181, 3.658, -10.92], [-1.302, 1.864, -10.764], [-6.175, -2.968, -10.713], [-2.001, 3.486, -8.79], [-8.134, -0.051, -8.792], [-3.943, 6.883, -8.844], [-3.946, -0.035, -8.685], [-10.015, 3.454, -8.628], [-6.024, 3.478, -8.501], [-6.004, -3.412, -8.348], [-6.045, 1.086, -7.884], [-1.976, 1.166, -7.777], [-3.881, -2.348, -7.785], [-2.029, 8.086, -7.79], [-3.989, 4.627, -7.814], [-8.086, -2.303, -7.757], [-8.049, 4.635, -7.756], [-8.027, -2.317, -5.325], [-2.007, 8.11, -5.325], [-6.02, 1.158, -5.325], [-8.027, 4.634, -5.325], [-2.007, 1.158, -5.325], [-4.013, 4.634, -5.325], [-4.013, -2.317, -5.325], [-6.02, -1.158, -4.506], [-8.027, 2.317, -4.506], [-4.013, 2.317, -4.506], [-6.02, 5.793, -4.506], [-8.027, -4.634, -4.506], [-2.007, 5.793, -4.506], [-2.007, -1.158, -4.506], [-6.02, -1.158, -2.048], [-8.027, 2.317, -2.048], [-4.013, 2.317, -2.048], [-6.02, 5.793, -2.048], [-8.027, -4.634, -2.048], [-2.007, 5.793, -2.048], [-2.007, -1.158, -2.048], [-4.013, 0.0, -1.229], [-6.02, 3.476, -1.229], [-2.007, 3.476, -1.229], [-4.013, 6.951, -1.229], [-6.02, -3.476, -1.229], [-8.027, 0.0, -1.229], [-2.007, 10.427, -1.229], [-4.013, 0.0, 1.229], [-6.02, 3.476, 1.229], [-2.007, 3.476, 1.229], [-4.013, 6.951, 1.229], [-6.02, -3.476, 1.229], [-8.027, 0.0, 1.229], [0.0, 0.0, 1.229], [-2.007, 1.158, 2.048], [-4.013, 4.634, 2.048], [-8.027, -2.317, 2.048], [-2.007, 8.11, 2.048], [-4.013, -2.317, 2.048], [-6.02, 1.158, 2.048], [-8.027, 4.634, 2.048], [-2.007, 1.158, 4.506], [-4.013, 4.634, 4.506], [-8.027, -2.317, 4.506], [-2.007, 8.11, 4.506], [-4.013, -2.317, 4.506], [-6.02, 1.158, 4.506], [-8.027, 4.634, 4.506], [-8.027, -4.634, 5.325], [-2.007, 5.793, 5.325], [-6.02, -1.158, 5.325], [-8.027, 2.317, 5.325], [-2.007, -1.158, 5.325], [-4.013, 2.317, 5.325], [-6.02, 5.793, 5.325], [-8.036, 2.278, 7.724], [-1.984, -1.183, 7.771], [-3.984, 2.383, 7.762], [-8.011, -4.682, 7.803], [-5.957, 5.873, 7.806], [-5.957, -1.177, 7.813], [-2.026, 5.723, 7.87], [-6.08, 3.526, 8.486], [-10.018, 3.414, 8.638], [-3.916, 0.082, 8.624], [-7.99, -0.045, 8.584], [-3.964, 7.015, 8.856], [-6.029, -3.538, 8.725], [-1.927, 3.354, 8.8], [-2.074, 9.199, 10.872], [-3.839, 4.396, 10.966], [-6.744, 3.812, 10.888], [-3.737, 1.312, 10.918], [-7.992, 0.929, 10.867], [-5.742, -1.088, 10.92], [-3.945, 7.642, 11.273], [-1.731, 2.758, 11.251], [-6.534, -3.996, 11.282], [-5.978, 6.245, 11.512], [-8.505, -2.244, 11.864], [-5.894, 1.763, 11.949], [-8.953, 4.1, 11.971], [-3.056, -0.84, 12.154], [-2.444, 6.556, 12.793], [-8.145, -0.11, 13.039], [-6.6, -2.442, 13.422], [-3.118, 1.28, 13.368], [-4.607, 5.904, 13.536], [-0.569, 1.674, 13.398], [-8.022, 2.394, 13.557], [-4.874, 3.298, 13.701], [-4.157, -2.343, 13.845], [-2.946, 9.151, 14.199], [-7.364, 5.373, 14.234], [-2.056, 3.977, 14.377], [-5.83, 0.29, 14.498], [-7.62, -4.02, 15.475], [-2.539, 6.527, 15.405], [-6.533, 2.953, 15.502], [-3.43, -0.587, 15.505], [-8.001, -1.396, 15.621], [-8.517, 1.196, 15.732], [-1.535, 1.209, 15.731], [-9.089, 3.781, 15.84], [-5.084, 7.206, 15.896], [-3.981, 2.1, 15.856], [-5.559, -2.349, 15.925], [-4.546, 4.675, 15.889], [-6.134, 0.225, 18.14], [-2.175, 3.68, 18.09], [-7.03, 5.605, 17.981], [-2.916, 9.061, 17.975], [-5.312, 3.094, 17.821], [-9.196, -0.433, 17.678], [-3.889, -1.766, 17.822], [-8.023, -5.239, 17.765], [-3.119, 0.649, 17.799], [-7.327, -2.687, 17.76], [-3.731, 6.186, 17.773], [-7.846, 2.689, 17.796], [-3.582, -0.544, 20.125], [-7.602, -4.03, 20.055], [-4.58, 4.651, 19.8], [-8.609, 1.182, 19.794], [-6.564, 2.896, 20.115], [-2.52, 6.376, 20.011], [-5.581, -2.345, 19.729], [-1.55, 1.135, 19.84], [-4.05, 2.031, 19.83], [-8.053, -1.396, 19.911], [-5.049, 7.24, 19.818], [-9.071, 3.81, 19.855], [-5.978, 0.417, 21.924], [-1.876, 3.98, 21.845], [-7.135, 5.386, 21.759], [-3.186, 8.91, 21.793], [-4.737, 3.198, 22.055], [-8.932, -0.097, 22.062], [-4.244, -2.262, 21.966], [-8.266, -5.637, 22.055], [-2.896, 1.248, 22.087], [-6.91, -2.391, 22.007], [-4.136, 6.0, 21.984], [-8.299, 2.513, 22.037]]}}], "notes_on_the_results": {"notes": ["at this strain the contact's ideal crystal is unstable, and distorts in the cell as it does in the bulk; the interface energy is rough, since a thin film needn't distort just as that bulk does, and each 0.03 eV an atom between them is worth about 0.2 J/m², or 16% of the interface energy", "at hole barriers under 0.02 eV the Fermi level is inside r²SCAN's own valence band, whose holes may hold the barrier up", "in its cell the two crystals have mixed, so the interface isn't abrupt: the barrier there is that of the mixed layer found, and not of the contact's own crystal and face, and the interface energy includes the heat of that reaction, as far as this thin cell and short search let it go", "the search could add or remove atoms at the chemical potentials given, as if from a reservoir, and the interface energy includes what that gained; had the two crystals been their only source, with pure elements left over, the same cells would give −1.04 J/m², or less if those elements reacted in turn"]}, "run_times": ["structure search with the learned potential PET-MAD, 2 runs (198 to 232 atoms): 1,175 to 1,308 s each on 16 vCPUs (AMD EPYC).", "r²SCAN relaxation in our DFT code (198 atoms): 644 s on 60 vCPUs (AMD EPYC).", "r²SCAN single point in our DFT code (198 atoms): 1,072 s on 60 vCPUs (AMD EPYC).", "relaxation of the strained bulk contact with the learned potential PET-MAD (6 atoms): 16 s on 4 vCPUs (AMD EPYC).", "relaxations of a shaken bulk supercell with the learned potential PET-MAD (48 atoms): 52 s on 16 vCPUs (AMD EPYC).", "r²SCAN relaxation of a bulk supercell of the contact in our DFT code (48 atoms): 139 s on 16 vCPUs (Intel Xeon).", "r²SCAN single point of a bulk supercell of the contact in our DFT code, 2 runs (48 atoms): 51 to 102 s each on 16 vCPUs (Intel Xeon).", "r²SCAN single points of the bulk references in our DFT code (6 atoms): 10 s on 16 vCPUs (Intel Xeon)."]}